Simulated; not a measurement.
{"formula": "Ca3Ni2Pd7", "space_group": "R-3m", "property": "magnetic ground state among collinear orders", "method": {"name": "r²SCAN", "program": "dft", "known_error": "On metals of V to Ni other than oxides and halides in our tests, it told rightly whether a magnet has a net moment or is an antiferromagnet in 82 of 96, made strong magnets' net moments 14% too large on average, and gave moments to 13 of 22 that have no magnetic order. Its competing phases and elements may have used any of our builds. Put on one zero, their energies agreed within 0.13 meV per atom in nine of ten, but about one magnetic run in fifty ended in another state."}, "notes": ["The moments are spins alone, and a site's is that within a sphere whose radius is about 0.4 of its atom's shortest bond.", "A label such as Pd2 counts that element's sites, in the structure's order.", "Plain r²SCAN's moments in the antiferromagnetic metals that we tested were about right where the measured ones are large, but 1 to 2 μB too high where those are about 2 μB or less. Plain r²SCAN also gives moments, small or large, to many metals that have no magnetic order."], "caution": "Some of these results are doubtful; see the notes after them.", "values": {"magnetic_order": "antiferromagnetic", "kind_of_order_is_decided_in_this_method": false, "net_moment_μB_per_formula_unit": 0.0, "site_moments_μB": {"Ni": [0.78, -0.78], "Pd2": [0.12, -0.12]}, "list_of_orders": [{"order": "the ground state's order (spins opposed in none of the Ni–Ni pairs at 3.10 Å, none at 6.20 Å and all at 8.49 Å)", "energy_meV_per_magnetic_atom": -5.9}, {"order": "parallel spins", "energy_meV_per_magnetic_atom": 0}, {"order": "spins opposed in 1/3 of the Ni–Ni pairs at 3.10 Å, all at 6.20 Å and all at 8.49 Å", "energy_meV_per_magnetic_atom": 30}, {"order": "spins opposed in all of the Ni–Ni pairs at 3.10 Å, all at 6.20 Å and all at 8.49 Å", "energy_meV_per_magnetic_atom": 33}]}, "structure": {"cell": {"a": 5.365, "c": 25.41}, "sites": [["Ca", "3a", 0, 0, 0], ["Ca", "6c", 0, 0, 0.1395], ["Ni", "6c", 0, 0, 0.333], ["Pd", "3b", 0, 0, 0.5], ["Pd", "18h", 0.1659, 0.8341, 0.2544]], "relaxed_in": "r²SCAN", "starting_structure": "a calculated one from the Open Quantum Materials Database"}, "ground_state": {"method": "r²SCAN", "program": "dft", "energy_above_hull_meV_per_atom": 64}, "notes_on_the_results": {"notes": ["By their coarse meshes of k-points, the list's energies can be several meV off.", "The magnetic order is undecided, since the lowest states are too close to rank with confidence. One of them has a net moment of 2.1 μB per formula unit, and the values are for another. Spins are parallel out to 8.20 Å, and opposed in all of the Ni–Ni pairs at 8.49 Å and in all at 9.00 Å. The spins form alternating (001) layers, 8.5 Å apart.", "This is the lowest state found from ten collinear starts. The list's distances and energies, per Ni, are from rougher runs with fewer k-points, on the structure relaxed from parallel spins. With the full k-points, and relaxed only where that promised a gain, this state lies 3.2 meV per Ni below parallel spins. Relaxing this order promised next to no gain, so its structure is the one to which the parallel start relaxed. The list leaves out further states, from +39 up."]}}